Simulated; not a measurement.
{"formula": "NaCaP3O9", "space_group": "P-1", "property": "large polarons", "method": {"name": "r²SCAN, by Fröhlich's model and Feynman's solution of it, from the band masses, the Born charges and the vibrations at Γ", "program": "dft", "known_error": "In our tests on six simple semiconductors and halides, the electrons' coupling lay within 20% of the value that follows from measurements in five (listed by Devreese, arXiv:cond-mat/0004497) and was half of it in CuCl (whose measured phonon we took from memory), and holes, edges of d or f bands and compounds of Pb, Bi or Po weren't tested."}, "notes": ["Masses are in electron masses, at the polar phonons' energy from each band edge, and α is the Fröhlich coupling. The model leaves out short-range forces, which can trap a carrier whatever its α.", "Here k is in the reciprocal vectors of the cell that is given.", "The remaining notes are on the crystal's structure and ground state.", "The gap in r²SCAN is typically 20 to 30% too narrow, by our tests."], "caution": "Some of these results are doubtful; see the notes after them.", "values": {"electron_frohlich_coupling": 2.61, "electron_polaron_binding_meV": 180, "electron_polaron_mass_m_e": 0.89, "hole_frohlich_coupling": 8.47, "hole_polaron_binding_meV": null, "hole_polaron_mass_m_e": null, "mean_longitudinal_polar_phonon_meV": 67}, "structure": {"cell": {"a": 6.734, "b": 6.943, "c": 7.633, "alpha": 83.57, "beta": 81.29, "gamma": 82.87}, "sites": [["Na", "2i", 0.0353, 0.1257, 0.1595], ["Ca", "2i", 0.4869, 0.7741, 0.863], ["P", "2i", 0.1157, 0.6147, 0.2198], ["P", "2i", 0.3106, 0.8351, 0.4477], ["P", "2i", 0.3329, 0.298, 0.7762], ["O", "2i", 0.1222, 0.3646, 0.7111], ["O", "2i", 0.1598, 0.7677, 0.0689], ["O", "2i", 0.1805, 0.4061, 0.1968], ["O", "2i", 0.191, 0.669, 0.3958], ["O", "2i", 0.2622, 0.8432, 0.6436], ["O", "2i", 0.2855, 0.0154, 0.3247], ["O", "2i", 0.328, 0.1167, 0.9043], ["O", "2i", 0.4191, 0.4573, 0.8448], ["O", "2i", 0.4569, 0.2563, 0.5859]], "relaxed_in": "r²SCAN", "starting_structure": "a calculated one from the Materials Project"}, "ground_state": {"method": "r²SCAN", "program": "dft", "energy_above_hull_meV_per_atom": 0, "magnetic_order": "none"}, "notes_on_the_results": {"notes": ["ε∞ is 2.49 and ε₀ is 6.11, and 1/ε∞ − 1/ε₀, as a mean over directions, is 0.237. The longitudinal polar modes that screen most lie between 30 and 161 meV. One mean stands for them only roughly.", "Electrons, at Γ: the conductivity mass is 0.53, and α uses ⟨√m⟩² = 0.53. Summed over the polar modes, α is 2.61, and with a mean phonon of 67 meV the length √(ħ/2mω) is 10.4 Å. The polaron is bound by 180 meV, and its mass is 0.89.", "Holes, at a point near k = (0.09, −0.1, 0.35): the conductivity mass is 5.0, and α uses ⟨√m⟩² = 5.6. Summed over the polar modes, α is 8.47, and with a mean phonon of 67 meV the length √(ħ/2mω) is 3.2 Å. The polaron is bound by 707 meV, and its mass is 460. With the band's anisotropy, the coupling is taken to add to the polaron's mass as α = 9.65 would in a round band. By direction and band, the masses run from about 2.9 to 12 or more, so one mass stands for them only roughly. The polaron's binding and mass count as no value, since so strongly coupled a carrier may well trap itself and hop, which a large polaron's model doesn't describe."]}, "run_times": {"this_property": ["r²SCAN DFPT Γ-point phonons, permittivity and Born charges with their ground state (28 atoms, 36 k-points, further k-points of its own for the field's response): 62 s on 16 vCPUs (AMD EPYC).", "r²SCAN single point with band energies, 3 runs (28 atoms, 36 k-points): from 5 s (bands at 1 k-point) to 41 s (bands at 393 k-points) on 16 vCPUs, summing to 66 s.", "Together these used 34 vCPU-minutes."]}}